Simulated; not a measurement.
{"material": "amorphous SiO₂/largely crystalline HfO₂ with an oxide layer of 75% Nd and 25% In", "family": "dipole layers between amorphous silica and largely crystalline hafnia", "design": {"dopant": "In", "codopant": "Nd", "share": 75}, "added_cations_1e14_per_cm2": {"In": 1.81, "Nd": 5.44}, "method": "Learned potentials made this structure. NEP89 quenched the two films, and PET-MAD relaxed them, and then, with every mass set to 25 u, melted the middle of the stack at 5000 K, held it at 3200 K for 4.5 ps, cooled it to 1400 K in 9 ps and then to 100 K, and relaxed it. r²SCAN in our DFT code at 500 eV (PAW, Γ point, dipole correction) then relaxed it for up to 12 steps, towards 0.12 eV/Å. Atoms tagged 0 stayed where the potentials put them, and those tagged 2 moved as one body. The undoped stacks' and crystalline oxides' values were calculated beforehand in our DFT code, with the same PAW files. A threshold shift is the vacuum step of a blank, which is the same stack with a layer of HfO₂, less this stack's. The learned potential is poor for open 4f shells, so it melted La in place of Nd, and only the DFT relaxation tells the two apart. There Nd is trivalent, with its 4f electrons held in the core, so their levels are left out of the gap.", "check_against_measurements": "This method missed its check: for six elements, differences between mean shifts were 0.32 V off, where 0.25 was allowed and predicting no change gives 0.44. That supports a large change's direction, and not its size. The other quantities are unchecked. No measured shift was compared for In. No measured shift was compared for Nd.", "limits": "There is no silicon channel, gate metal or fixed charge, and the layer was put at the interface by hand. The potentials have no explicit long-range electrostatics. PET-MAD's energies favour large dipoles more than r²SCAN's do, so it probably exaggerates differences between layers. The slab's free faces can set its gap. The melt's height is fixed by an assumed volume for each oxide, which the added thickness mostly repeats.", "note": "This is one small glass. Its step scatters from glass to glass by 0.6 to 1.2 V, depending on the layer, so only the mean of many is a prediction. A state's shares are as our DFT code divides it among the atoms, and another division would give other shares.", "caution": "Some of these results are doubtful; see the notes after them.", "zero_of_the_shifts": "The blank only adds HfO₂ to HfO₂, which should shift nothing, yet its vacuum step lies 0.26 ± 0.05 V from that of the stack with no layer, for an unknown cause. So the zero of these shifts is unsure by about that much, and those from the blank were mostly more negative than the measured ones.", "threshold_shift_of_all_cells_V": {"mean": -0.506, "standard_error": 0.07, "cells": 128, "mean_from_the_stack_with_no_layer": -0.242}, "r2SCAN": {"vacuum_step_hafnia_less_silica_eV": -0.561, "slab_gap_eV": 3.662, "highest_filled_state_shares": {"O": 0.94, "Si": 0.0, "Hf": 0.04, "Nd": 0.01, "In": 0.0}, "lowest_empty_state_shares": {"O": 0.55, "Si": 0.04, "Hf": 0.05, "Nd": 0.08, "In": 0.28}, "threshold_shift_V": -1.056, "largest_force_left_eV_per_angstrom": 0.084, "dopants": {"In": {"effective_coordination_number": 4.89, "oxygen_bond_angstrom": 2.123, "share_of_its_oxygens_on_Si": 0.44, "share_of_its_oxygens_on_Hf": 0.22}, "Nd": {"effective_coordination_number": 5.19, "oxygen_bond_angstrom": 2.379, "share_of_its_oxygens_on_Si": 0.47, "share_of_its_oxygens_on_Hf": 0.57}}, "Si_O_Si_bridges": 43, "oxygens_on_one_Si": 11, "O_O_bonds": 0}, "structure_from_the_learned_potentials": {"cell_angstrom": [10.5, 10.5, 29.0], "elements": "O O O O Si O Si O O O O O Si O O Si Si Si O Si Si O O O Si O Si O O Si O O O Si O O O O O Si Si O O Si O O O O O Si Si O O O O O O Si Si O Si O O O Si Si O O Si O O Si O O Hf Hf O O O O O O O O O Hf Hf O Hf O Hf Hf Hf Hf O O Hf O Hf O O O O O O O O Hf Hf O Hf Hf Hf O O O Hf O O O O O O Hf O Hf O O O O O O Hf Hf O O O Hf O O O O Hf Hf O Nd O O In Nd O In O Nd O Nd O O Nd O O O Nd O", "tags": "10110000110111101011100100001110110111110001000101110100000011100101001011211212112221121211122221221211121222221122222121121111121221211112221211111111111111111111", "positions_angstrom": [[5.953, 0.18, 11.992], [8.443, 6.073, 7.719], [9.963, 5.817, 17.618], [4.09, 9.456, 10.684], [9.724, 2.888, 8.2], [2.887, 0.908, 7.905], [4.263, 3.494, 6.872], [10.034, 6.24, 5.709], [0.839, 9.205, 9.98], [1.462, 0.369, 12.153], [4.219, 4.968, 6.206], [9.831, 6.435, 10.327], [3.503, 1.825, 9.134], [5.775, 7.174, 9.72], [0.995, 6.108, 12.578], [7.697, 0.242, 5.73], [1.731, 1.938, 11.79], [8.454, 5.959, 6.086], [9.653, 0.106, 11.387], [1.872, 6.092, 13.975], [1.219, 8.459, 16.112], [3.634, 6.554, 8.067], [2.22, 6.694, 5.903], [8.29, 2.248, 12.226], [1.938, 1.7, 6.818], [7.77, 4.581, 5.495], [6.352, 8.117, 5.99], [4.83, 7.526, 5.845], [7.641, 5.1, 9.946], [5.385, 10.426, 10.506], [0.233, 2.602, 11.663], [3.028, 2.708, 6.116], [8.903, 8.807, 8.911], [9.006, 5.566, 9.184], [8.655, 2.882, 7.013], [9.241, 2.007, 9.536], [3.285, 7.01, 10.672], [3.459, 5.9, 13.675], [2.468, 2.042, 10.356], [9.389, 1.708, 11.159], [7.491, 9.409, 8.373], [9.236, 10.458, 5.286], [0.541, 7.594, 7.804], [0.542, 9.547, 11.564], [6.641, 9.567, 5.258], [3.904, 3.24, 8.465], [10.012, 4.357, 8.835], [6.677, 9.81, 9.728], [6.643, 8.289, 7.572], [4.29, 6.449, 9.538], [6.316, 5.818, 10.525], [1.935, 8.644, 12.174], [7.672, 0.173, 7.364], [7.499, 10.162, 14.287], [0.144, 10.117, 7.571], [0.609, 8.67, 5.403], [5.844, 3.1, 6.702], [0.024, 8.908, 8.652], [0.727, 7.261, 6.203], [7.322, 1.73, 5.178], [10.087, 6.671, 11.946], [2.54, 2.449, 13.068], [4.335, 8.355, 13.027], [1.306, 0.767, 5.646], [0.179, 10.134, 5.941], [3.414, 8.299, 11.639], [0.671, 2.4, 7.619], [6.484, 6.316, 12.034], [3.73, 6.478, 6.47], [7.495, 7.1, 5.444], [4.882, 1.206, 9.69], [7.357, 3.101, 6.084], [7.497, 1.828, 20.029], [2.209, 2.106, 19.664], [7.419, 7.102, 23.394], [0.856, 3.654, 19.598], [7.218, 7.088, 17.521], [8.567, 1.853, 23.822], [4.924, 5.231, 20.089], [8.893, 3.604, 22.009], [10.202, 5.144, 20.232], [10.444, 9.049, 20.149], [3.316, 5.349, 23.82], [0.919, 3.6, 21.816], [0.88, 8.852, 23.775], [0.925, 0.219, 19.753], [8.838, 1.81, 18.519], [8.568, 8.851, 23.822], [6.374, 3.579, 19.685], [6.168, 3.605, 21.81], [3.782, 1.691, 18.499], [3.981, 5.274, 18.217], [0.945, 1.399, 16.62], [7.419, 3.602, 23.396], [3.322, 8.856, 23.818], [6.126, 8.854, 23.763], [4.758, 8.855, 22.289], [2.07, 8.0, 17.454], [10.01, 8.853, 22.3], [3.322, 1.853, 23.818], [5.071, 0.148, 18.034], [3.638, 3.602, 22.001], [6.085, 3.593, 13.793], [2.148, 5.035, 18.838], [9.964, 8.312, 12.161], [3.643, 7.103, 22.009], [2.583, 10.351, 18.664], [4.758, 1.854, 22.289], [7.422, 0.101, 23.395], [0.878, 1.854, 23.777], [10.01, 1.854, 22.301], [2.172, 3.601, 23.399], [6.425, 0.01, 19.669], [2.825, 2.138, 16.682], [8.891, 7.106, 22.004], [6.122, 5.353, 23.766], [2.172, 7.102, 23.4], [6.169, 7.101, 21.807], [0.921, 7.105, 21.815], [7.382, 5.383, 19.462], [3.642, 0.105, 22.002], [1.632, 10.03, 15.762], [6.522, 7.26, 14.563], [2.177, 0.102, 23.401], [10.378, 0.359, 17.987], [6.38, 7.164, 19.595], [8.322, 4.776, 15.405], [10.16, 1.848, 20.174], [4.987, 1.818, 20.147], [0.874, 5.357, 23.767], [7.468, 8.797, 19.66], [8.564, 5.355, 23.819], [4.756, 5.352, 22.291], [4.575, 7.174, 14.897], [6.126, 1.855, 23.762], [4.903, 8.968, 20.046], [0.074, 2.926, 17.843], [8.189, 5.312, 17.368], [7.679, 0.32, 17.927], [8.895, 0.102, 22.009], [0.92, 0.102, 21.82], [6.17, 0.102, 21.809], [3.905, 8.96, 18.01], [10.006, 5.356, 22.295], [4.307, 8.808, 15.983], [0.475, 7.03, 19.164], [10.138, 8.362, 16.303], [4.925, 5.023, 10.115], [6.672, 1.554, 13.49], [7.318, 8.741, 12.626], [4.684, 7.14, 18.37], [7.144, 5.351, 13.781], [1.829, 7.503, 14.867], [3.264, 10.41, 14.018], [4.33, 5.584, 16.192], [10.024, 3.756, 14.009], [4.815, 1.332, 14.483], [1.428, 4.785, 14.804], [3.878, 3.53, 14.745], [7.701, 3.378, 17.987], [4.887, 3.463, 18.142], [10.362, 1.883, 15.143], [7.967, 9.057, 16.478], [9.008, 5.91, 12.865]]}, "structure_after_r2SCAN": {"cell_angstrom": [10.5, 10.5, 29.0], "elements": "O O O O Si O Si O O O O O Si O O Si Si Si O Si Si O O O Si O Si O O Si O O O Si O O O O O Si Si O O Si O O O O O Si Si O O O O O O Si Si O Si O O O Si Si O O Si O O Si O O Hf Hf O O O O O O O O O Hf Hf O Hf O Hf Hf Hf Hf O O Hf O Hf O O O O O O O O Hf Hf O Hf Hf Hf O O O Hf O O O O O O Hf O Hf O O O O O O Hf Hf O O O Hf O O O O Hf Hf O Nd O O In Nd O In O Nd O Nd O O Nd O O O Nd O", "tags": "10110000110111101011100100001110110111110001000101110100000011100101001011211212112221121211122221221211121222221122222121121111121221211112221211111111111111111111", "positions_angstrom": [[5.884, 0.218, 11.961], [8.443, 6.073, 7.719], [10.048, 6.051, 17.152], [4.041, 9.526, 10.528], [9.724, 2.888, 8.2], [2.887, 0.908, 7.905], [4.263, 3.494, 6.872], [10.034, 6.24, 5.709], [0.85, 9.236, 9.952], [1.5, 0.332, 12.12], [4.219, 4.968, 6.206], [9.836, 6.516, 10.192], [3.545, 1.809, 9.104], [5.791, 7.138, 9.58], [1.07, 6.066, 12.315], [7.697, 0.242, 5.73], [1.808, 1.873, 11.751], [8.454, 5.959, 6.086], [9.667, 0.101, 11.383], [2.044, 6.027, 13.646], [1.301, 8.46, 15.634], [3.634, 6.554, 8.067], [2.22, 6.694, 5.903], [8.365, 2.318, 12.143], [1.938, 1.7, 6.818], [7.77, 4.581, 5.495], [6.352, 8.117, 5.99], [4.83, 7.526, 5.845], [7.653, 5.058, 9.906], [5.379, 10.452, 10.457], [0.329, 2.582, 11.61], [3.028, 2.708, 6.116], [8.901, 8.814, 8.91], [9.006, 5.561, 9.157], [8.655, 2.882, 7.013], [9.274, 1.984, 9.513], [3.285, 7.04, 10.577], [3.616, 5.867, 13.284], [2.518, 1.997, 10.313], [9.459, 1.709, 11.13], [7.491, 9.409, 8.373], [9.236, 10.458, 5.286], [0.541, 7.594, 7.804], [0.572, 9.54, 11.549], [6.641, 9.567, 5.258], [3.904, 3.24, 8.465], [10.012, 4.357, 8.835], [6.701, 9.778, 9.76], [6.643, 8.289, 7.572], [4.307, 6.426, 9.511], [6.349, 5.838, 10.445], [1.939, 8.613, 12.081], [7.672, 0.173, 7.364], [7.61, 10.182, 14.09], [0.144, 10.117, 7.571], [0.609, 8.67, 5.403], [5.844, 3.1, 6.702], [0.024, 8.908, 8.652], [0.727, 7.261, 6.203], [7.322, 1.73, 5.178], [10.144, 6.666, 11.802], [2.735, 2.325, 12.96], [4.401, 8.412, 12.798], [1.306, 0.767, 5.646], [0.179, 10.134, 5.941], [3.402, 8.353, 11.49], [0.671, 2.4, 7.619], [6.603, 6.484, 11.878], [3.73, 6.478, 6.47], [7.495, 7.1, 5.444], [4.964, 1.224, 9.587], [7.357, 3.101, 6.084], [7.558, 1.802, 19.507], [2.249, 2.102, 19.119], [7.472, 7.079, 22.842], [0.894, 3.621, 19.053], [7.236, 7.028, 17.062], [8.62, 1.829, 23.27], [4.981, 5.189, 19.563], [8.946, 3.58, 21.457], [10.243, 5.113, 19.676], [10.507, 9.002, 19.59], [3.37, 5.325, 23.267], [0.972, 3.576, 21.264], [0.933, 8.828, 23.222], [0.944, 0.19, 19.205], [8.868, 1.798, 17.972], [8.621, 8.827, 23.27], [6.423, 3.542, 19.151], [6.221, 3.581, 21.257], [3.817, 1.674, 17.964], [4.027, 5.25, 17.751], [0.973, 1.368, 16.068], [7.472, 3.579, 22.843], [3.376, 8.832, 23.266], [6.18, 8.83, 23.211], [4.812, 8.831, 21.737], [2.06, 8.043, 17.048], [10.064, 8.829, 21.748], [3.375, 1.829, 23.266], [5.1, 0.133, 17.53], [3.692, 3.579, 21.449], [6.132, 3.685, 13.488], [2.192, 5.034, 18.354], [9.974, 8.291, 12.094], [3.696, 7.08, 21.457], [2.637, 10.349, 18.208], [4.811, 1.831, 21.736], [7.475, 0.078, 22.843], [0.931, 1.83, 23.225], [10.063, 1.83, 21.749], [2.225, 3.578, 22.847], [6.473, 0.019, 19.123], [2.854, 2.103, 16.154], [8.944, 7.082, 21.452], [6.175, 5.33, 23.214], [2.225, 7.079, 22.848], [6.222, 7.078, 21.255], [0.974, 7.082, 21.263], [7.438, 5.364, 19.025], [3.695, 0.082, 21.45], [1.772, 10.018, 15.291], [6.664, 7.385, 14.297], [2.23, 0.079, 22.848], [10.406, 0.34, 17.434], [6.427, 7.152, 19.07], [8.44, 4.726, 15.097], [10.199, 1.83, 19.619], [5.044, 1.814, 19.599], [0.928, 5.333, 23.215], [7.501, 8.8, 19.083], [8.618, 5.332, 23.266], [4.809, 5.329, 21.739], [4.688, 7.188, 14.53], [6.179, 1.832, 23.21], [4.955, 8.957, 19.535], [0.103, 2.937, 17.282], [8.324, 5.346, 17.033], [7.699, 0.336, 17.379], [8.948, 0.079, 21.457], [0.974, 0.078, 21.268], [6.223, 0.078, 21.257], [3.94, 8.955, 17.577], [10.059, 5.332, 21.742], [4.364, 8.833, 15.574], [0.699, 6.986, 18.764], [10.214, 8.41, 15.608], [4.938, 5.027, 10.148], [6.827, 1.625, 13.432], [7.429, 8.846, 12.38], [4.688, 7.122, 17.909], [7.22, 5.409, 13.575], [2.023, 7.413, 14.546], [3.584, 10.49, 13.855], [4.447, 5.575, 15.768], [10.129, 3.848, 13.771], [5.066, 1.441, 14.491], [1.623, 4.708, 14.467], [4.024, 3.559, 14.476], [7.753, 3.383, 17.505], [4.918, 3.441, 17.589], [10.347, 1.826, 14.637], [8.1, 8.994, 16.087], [9.098, 5.805, 12.644]]}, "notes_on_the_results": {"known_limit": "Where our DFT code holds a lanthanide's 4f shell in the core, it uses pslibrary's PAW files with an added f projector. That projector was set by agreement with VASP, so a repeat in VASP isn't wholly independent. "}, "run_times": ["melt and quench of 2 cells with the learned potential PET-MAD, 64 runs (164 atoms): 2,383 to 6,488 s each on 4 vCPUs (AMD EPYC, Intel Xeon).", "r²SCAN relaxation in our DFT code, 128 runs (164 atoms): 178 to 1,226 s each on 16 vCPUs (AMD EPYC, Intel Xeon).", "HSE06 single point in our DFT code, 4 runs (164 atoms): 500 to 1,017 s each on 16 vCPUs (AMD EPYC, Intel Xeon)."]}